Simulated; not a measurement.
{"formula": "In6S7", "space_group": "P2_1/m", "property": "relaxed structure and ground state", "method": {"name": "vdW-DF-cx", "program": "VASP 6.6.1", "in_general": "The crystal is relaxed with density functional theory in VASP, a plane-wave PAW code, using vdW-DF-cx, a nonlocal van der Waals functional, with spin. DFT starts from a learned potential's guess (PET-MAD or PET-OMat) where that lies near the starting structure, and from the starting structure too where the guess goes far. A few collinear magnetic orders are tried wherever a moment survives, and the relaxation keeps the starting symmetry unless such an order lowers it. All this is at 0 K, for perfectly ordered crystals, without zero-point energy, spin–orbit coupling or a Hubbard U. VASP gives the energies, forces and stresses, and our own optimiser moves the atoms and the cell, with the stress corrected for the finite cutoff."}, "values": {"volume_Å3_per_atom": 22.69, "density_g_per_cm3": 5.14, "formation_energy_eV_per_atom": -0.577, "band_gap_eV": 0.1, "least_direct_gap_eV": 0.1, "magnetic_order": "none"}, "structure": {"cell": {"a": 9.084, "b": 3.884, "c": 17.079, "beta": 101.72}, "sites": [["In", "2e", 0.0222, 0.25, 0.1053], ["In", "2e", 0.0579, 0.25, 0.618], ["In", "2e", 0.3262, 0.25, 0.9678], ["In", "2e", 0.4588, 0.25, 0.772], ["In", "2e", 0.6461, 0.25, 0.4541], ["In", "2e", 0.815, 0.25, 0.6925], ["S", "2e", 0.1161, 0.25, 0.8419], ["S", "2e", 0.1619, 0.25, 0.4902], ["S", "2e", 0.2519, 0.25, 0.2238], ["S", "2e", 0.5361, 0.25, 0.092], ["S", "2e", 0.5535, 0.25, 0.5917], ["S", "2e", 0.7615, 0.25, 0.3258], ["S", "2e", 0.831, 0.25, 0.9687]], "relaxed_in": "vdW-DF-cx", "starting_structure": "a measured one from the Crystallography Open Database", "before_relaxation": {"space_group": "P2_1/m", "cell": {"a": 9.09, "b": 3.887, "c": 17.192, "beta": 101.95}, "sites": [["In", "2e", 0.0213, 0.25, 0.1044], ["In", "2e", 0.0662, 0.25, 0.6214], ["In", "2e", 0.3281, 0.25, 0.9682], ["In", "2e", 0.4704, 0.25, 0.7747], ["In", "2e", 0.6447, 0.25, 0.4535], ["In", "2e", 0.8181, 0.25, 0.6889], ["S", "2e", 0.1174, 0.25, 0.8461], ["S", "2e", 0.1654, 0.25, 0.4947], ["S", "2e", 0.2403, 0.25, 0.2283], ["S", "2e", 0.5359, 0.25, 0.0895], ["S", "2e", 0.5562, 0.25, 0.5906], ["S", "2e", 0.7563, 0.25, 0.3257], ["S", "2e", 0.8311, 0.25, 0.9675]]}}, "measured": ["Measured at an unlisted temperature: a = 9.090 Å, b = 3.887 Å, c = 17.192 Å and β = 101.95° (Hogg and Duffin, Acta Crystallographica 23, 111, 1967; COD 2310405). The relaxed volume is 0.7% smaller. In the measured cell, the relaxed fractional coordinates put every atom within 0.15 Å of its measured place."], "notes_on_the_results": {"notes": ["Relaxed In₆S₇: space group P2_1/m, 26 atoms in the primitive cell, 22.69 Å³ per atom, 5.14 g/cm³", "Neighbours: In1, In3 and In5 have 6 S at 2.55 to 2.80 Å [InS₆ octahedron, angles 84 to 98°]. In2 has 5 S (1 at 2.55, 2 at 2.60 and 2 at 3.11 Å) and 1 In at 2.76 Å. In4 has 8 S at 3.02 to 3.55 Å [1 more S at 4.26 Å]. In6 has 4 S (2 at 2.56, 1 at 2.63 and 1 at 3.34 Å) and 1 In at 2.76 Å [InS₄, all to one side, with angles of 80, 95, 99 and 171°; 2 more S at 3.72 Å]. S1 has 5 In (3 at 2.57, 1 at 3.34 and 1 at 3.55 Å). S2 has 5 In (1 at 2.55, 2 at 2.65 and 2 at 3.11 Å). S3 has 5 In (2 at 2.56, 1 at 2.59 and 2 at 3.26 Å). S4 and S6 have 5 In (3 at 2.55 to 2.63 and 2 at 3.02 to 3.03 Å). S5 has 5 In (4 at 2.63 to 2.66 and 1 at 3.36 Å). S7 has 5 In (1 at 2.61, 2 at 2.76 and 2 at 2.80 Å).", "Formation energy: −0.577 eV per atom, from tetragonal In (space group I4/mmm) and orthorhombic S₈ (space group Fddd).", "Magnetism: no moments survive from a start with parallel spins.", "Band gap (vdW-DF-cx): 0.10 eV, direct, at the zone-boundary point k = (0, 0, 0.5). Here k is in the reciprocal axes of the conventional cell."]}, "run_times": {"this_calculation": ["The learned potential PET-MAD, first guess at the structure, which DFT may not use (26 atoms): 12 s on 4 vCPUs (Intel Xeon).", "VASP, vdW-DF-cx single point (26 atoms, 8 k-points, spin-polarised, light settings): 2.9 min on 32 vCPUs (AMD EPYC).", "The learned potential PET-OMat, finite-difference Hessian to precondition DFT's relaxation, 2 runs (26 atoms): 15 to 19 s each on 4 vCPUs (AMD EPYC).", "VASP, vdW-DF-cx relaxation, 2 runs (26 atoms): 11 min (36 k-points, 3 steps) and 14 min (16 k-points, 5 steps) on 32 vCPUs (AMD EPYC).", "VASP, vdW-DF-cx single point with band energies (26 atoms, 36 k-points, bands at 99 k-points): 20 min on 32 vCPUs (AMD EPYC).", "Together these used 26 vCPU-hours."]}}